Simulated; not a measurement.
{"formula": "AlTiW2O8", "space_group": "P-1", "property": "relaxed structure and formation energy", "method": {"name": "r²SCAN+U (U = 1.4 eV on Ti and 3 eV on W)", "program": "dft", "known_error": "On oxides and halides with a U in our tests, it missed measured formation enthalpies by 0.03 eV per atom and volumes by 1% on average. Its competing phases and elements may have used any of our builds. Put on one zero, their energies agreed within 0.13 meV per atom in nine of ten, but about one magnetic run in fifty ended in another state."}, "notes": ["DFT took every step of the relaxation. No distortion of lower symmetry was looked for, except any that an order of spins or orbitals brings, so the crystal may be unstable against one.", "The values with spin–orbit coupling rest on a further run, with no atom moved and the spins started along c. All the others leave it out.", "The hull is built from a list of measured and predicted phases of these elements, in the same method. Most of those were relaxed by a learned potential and then loosely by DFT, which in a few left the potential's cell as it was.", "The energies of the metals with a U, and of O₂, F₂ and Cl₂, each have a shift that is fitted to measured formation enthalpies.", "A label such as W1 counts that element's sites, in the structure's order.", "The formation energy is relative to fcc Al, Ti's fitted energy, W's fitted energy and O₂'s fitted energy.", "The formation energy isn't corrected for spin–orbit coupling.", "The gap in r²SCAN+U may be too narrow, but a U on Mo or W can also open a gap in a crystal that is really a metal.", "The magnetic orders were compared without spin–orbit coupling, which is strong on W, and can change which is lowest.", "r²SCAN+U can choose the wrong magnetic order, or give one to a crystal that really has none.", "With a U, an order of the d orbitals can distort a crystal far more than it really does."], "caution": "Some of these results are doubtful; see the notes after them.", "values": {"formation_energy_eV_per_atom": -2.614, "energy_above_hull_meV_per_atom": 45, "band_gap_eV": 1.44, "gap_is_direct": false, "least_direct_gap_eV": 1.57, "density_g_per_cm3": 7.53, "volume_Å3_per_atom": 10.49, "magnetic_order": "antiferromagnetic", "kind_of_order_is_decided_in_this_method": true, "net_moment_μB_per_formula_unit": 0.0, "band_gap_with_spin_orbit_eV": 1.39, "dimensions_of_bonding": 3, "is_polar": false, "nearest_neighbours_Å": {"Ti–O": 1.83, "W–O": 1.84, "Al–O": 1.85}, "neighbours": {"Al": "6 O at 1.85 to 1.96 Å [AlO₆ octahedron, angles 82 to 99°]", "Ti": "6 O at 1.83 to 2.18 Å [TiO₆ octahedron, uneven bonds, angles 77 to 100°]", "W1": "6 O at 1.84 to 2.12 Å [WO₆ octahedron, uneven bonds, angles 79 to 105°]", "W2": "6 O at 1.99 to 2.10 Å [WO₆ octahedron, angles 82 to 101°]", "O1, O2 and O6": "1 Al at 1.87 to 1.96 Å, 1 Ti at 1.92 to 2.02 Å and 1 W at 1.94 to 2.00 Å", "O3 and O5": "1 Al at 1.85 to 1.96 Å and 2 W at 1.99 to 2.10 Å", "O4 and O7": "1 Ti at 1.83 to 1.97 Å and 2 W at 1.98 to 2.12 Å", "O8": "1 W at 1.84 Å, 1 Al at 1.94 Å (W–O–Al 137°) and 1 Ti at 2.18 Å"}, "shortest_distances_of_other_pairs_Å": {"Al–Ti": 2.97, "W–W": 2.99, "Ti–W": 3.44, "Al–W": 3.51}, "lowest_mixture_of_other_formulas": [{"formula": "AlWO4", "space_group": "C2/m", "share_of_atoms": 0.5, "formation_energy_eV_per_atom": -2.673, "structure_is_from": "the Materials Project"}, {"formula": "TiO2", "space_group": "I4_1/amd", "share_of_atoms": 0.25, "formation_energy_eV_per_atom": -3.301, "structure_is_from": "the Materials Project"}, {"formula": "WO2", "space_group": "P4_2/mnm", "share_of_atoms": 0.25, "formation_energy_eV_per_atom": -1.988, "structure_is_from": "the Materials Project"}], "energy_above_that_mixture_meV_per_atom": 45}, "structure": {"cell": {"a": 5.014, "b": 5.496, "c": 9.139, "alpha": 89.46, "beta": 89.07, "gamma": 89.05}, "sites": [["Al", "2i", 0.2453, 0.3441, 0.2504], ["Ti", "2i", 0.2491, 0.3521, 0.74], ["W", "2i", 0.2539, 0.8346, 0.001], ["W", "2i", 0.2566, 0.8469, 0.4975], ["O", "2i", 0.0774, 0.6299, 0.6449], ["O", "2i", 0.0858, 0.6076, 0.1357], ["O", "2i", 0.0949, 0.1178, 0.1112], ["O", "2i", 0.0982, 0.1288, 0.6212], ["O", "2i", 0.399, 0.1216, 0.3777], ["O", "2i", 0.4153, 0.6022, 0.3598], ["O", "2i", 0.4176, 0.1331, 0.8838], ["O", "2i", 0.4275, 0.643, 0.8646]], "relaxed_in": "r²SCAN+U (U = 1.4 eV on Ti and 3 eV on W)", "before_relaxation": {"source": "a calculated one from the Materials Project", "space_group": "P2/c", "cell": {"a": 5.082, "b": 5.58, "c": 10.489, "beta": 118.21}, "sites": [["Al", "2e", 0, 0.1571, 0.25], ["Ti", "2f", 0.5, 0.8649, 0.25], ["W", "4g", 0.2429, 0.3452, 0.9983], ["O", "4g", 0.212, 0.1286, 0.1439], ["O", "4g", 0.2202, 0.3695, 0.621], ["O", "4g", 0.2745, 0.1129, 0.8633], ["O", "4g", 0.2947, 0.3754, 0.3845]]}}, "notes_on_the_results": {"notes": ["The crystal's relaxation began in space group P2/c with 24 atoms in the primitive cell, and didn't keep that symmetry.", "Through its 6 O, Al shares edges with 2 Ti, and corners with 8 W. Through its 6 O, Ti shares edges with 2 Al, and corners with 8 W. Through its 6 O, each W shares edges with 2 W, and corners with 4 Al and 4 Ti.", "Started from a learned potential's guess instead, DFT relaxes the crystal into another form, which isn't clearly lower.", "The TiO₂ in the mixture lies 8 meV per atom below its usual form, which is in space group P4_2/mnm (COD 9001681).", "Another structure of this formula, one from the Materials Project in space group P2_1/c, lies 2 meV per atom below the crystal, which counts as a tie, and has nearly the same volume.", "Against the structure on which the magnetic orders were first compared, the lowest one's relaxation strains the crystal by up to 1.1% and shifts atoms by up to 0.10 Å.", "Occupations of the d shells' natural orbitals, out of 1 for each spin, with U = 1.4 eV on Ti and 3 eV on W: Ti, majority 0.30, 0.28, 0.19, 0.17, 0.13 and minority 0.29, 0.28, 0.19, 0.16, 0.14; W2, majority 0.95, 0.94, 0.35, 0.31, 0.24 and minority 0.32, 0.29, 0.20, 0.16, 0.14; W1, majority 0.96, 0.38, 0.35, 0.30, 0.28 and minority 0.36, 0.34, 0.28, 0.25, 0.18.", "The electrons with a U may settle in several states, and this is the lowest that a search found in this cell. The orbitals with a U have less symmetry than the starting structure, and the atoms were free to follow.", "The band gap is indirect, from the zone-boundary point k = (0, 0, 0.5) to the zone-boundary point k = (0.5, 0, 0). The least direct gap lies at the zone-boundary point k = (0.5, 0, 0). Here k is in the reciprocal axes of the conventional cell.", "A U works against bonds between atoms of Mo or W, and favours moments in their place. In our tests the U stretched the Mo–Mo pairs of four halides 0.6 to 0.7 Å beyond their measured lengths, which r²SCAN alone missed by 0.2 to 0.3. It stretched two other crystals' by 0.2, and left several as they were. In this crystal, atoms of Mo or W have moments, and their polyhedra share edges or faces. Not all such neighbours really bond. But if these do, their moments, their couplings and the gap may be false, and a form with shorter bonds may be more stable. An oxide may also seem much more stable than it is: of 36 with such moments, the U lowered the energy above the hull in 28, and by over 100 meV per atom in 11."]}, "run_times": {"relaxation_and_ground_state": ["The learned potential PET-MAD, first guess at the structure, which DFT may not use (24 atoms): 10 s on 4 vCPUs (Intel Xeon).", "r²SCAN+U single point, 7 runs (24 atoms): from 16 s (72 k-points, light settings) to 51 s (24 k-points, spin-polarised, light settings) on 4 vCPUs, summing to 3.0 min.", "r²SCAN+U single point, 108 runs: from 7 s (24 atoms, 48 k-points, spin-polarised, light settings) to 54 s (48 atoms, 84 k-points, spin-polarised) on 16 vCPUs (AMD EPYC), summing to 35 min.", "r²SCAN+U relaxation, 26 runs: from 17 s (24 atoms, 36 k-points, spin-polarised, 7 steps) to 3.1 min (24 atoms, 150 k-points, spin-polarised, 13 steps) on 16 vCPUs (AMD EPYC), summing to 30 min.", "r²SCAN+U search for the lowest filling of the orbitals, 6 runs (spin-polarised, light settings): from 54 s (24 atoms, 12 k-points) to 19 min (48 atoms, 6 k-points) on 4 vCPUs, summing to 41 min.", "r²SCAN+U single point (24 atoms, 36 k-points, spin-polarised): 65 s on 4 vCPUs (Intel Xeon).", "r²SCAN+U single point, 11 runs (spin-polarised, light settings): from 40 s to 5.2 min (both of those: 24 atoms, 120 k-points) on 16 vCPUs (AMD EPYC), summing to 16 min.", "r²SCAN+U relaxation, 2 runs (24 atoms, 72 k-points, spin-polarised): 9.3 min (18 steps) and 10 min (14 steps) on 16 vCPUs (AMD EPYC).", "r²SCAN+U single point with band energies, 3 runs (24 atoms, spin-polarised): from 18 s (24 k-points, bands at 14 k-points) to 79 s (150 k-points, bands at 132 k-points) on 16 vCPUs (AMD EPYC), summing to 2.5 min.", "r²SCAN+U+SOC single point with band energies (24 atoms, 24 k-points, bands at 14 k-points): 42 s on 16 vCPUs (AMD EPYC).", "Together these used 31 vCPU-hours."]}}